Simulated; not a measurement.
{"formula": "Ca2MgV2O8·2H2O", "space_group": "P-1", "property": "refractive index and optical absorption", "method": {"name": "r²SCAN by independent particles, moved to HSE06's gap, without excitons, local fields, phonons or spin–orbit coupling", "program": "dft", "known_error": "In our tests on 54 crystals with direct gaps over 1.2 eV, it missed the refractive index measured below the gap by 3% on average, while Abbe numbers were about a quarter too high, and absorption near the edge was often only half the measured."}, "notes": ["The onsets share the error of HSE06's gap. In our tests on 35 oxides of early transition metals to which it gave over 4 eV, HSE06's gap was always wider than the measured one, mostly an edge of absorption, by 1.0 eV on average.", "The remaining notes are on the crystal's structure and ground state.", "In our tests on thirteen oxides of pentavalent V, the gap in r²SCAN was from 13% narrower than the measured one to 30% wider, and more often wider."], "values": {"refractive_index_at_long_wavelengths": 1.87, "electronic_permittivity": 3.51, "refractive_index_at_589_nm": 1.91, "refractive_index_at_589_nm_by_polarisation": {"at 19° from a": 1.88, "at 45° from c": 1.9, "at 30° from b": 1.95}, "birefringence_at_long_wavelengths": 0.062, "birefringence_at_589_nm": 0.067, "abbe_number": 33, "onset_of_direct_absorption_at_1_per_μm_eV": 5.51, "onset_above_band_gap_eV": 0.16, "onset_of_direct_absorption_at_10_per_μm_eV": 5.58, "direct_absorption_at_589_nm_per_μm": 0, "efficiency_of_an_ideal_solar_cell_0.5_μm_thick_by_direct_absorption_percent": 0.0}, "structure": {"cell": {"a": 5.607, "b": 5.866, "c": 6.99, "alpha": 108.07, "beta": 97.66, "gamma": 108.79}, "sites": [["Ca", "2i", 0.3481, 0.7022, 0.2345], ["Mg", "1a", 0, 0, 0], ["V", "2i", 0.3282, 0.6638, 0.7557], ["O", "2i", 0.0743, 0.6601, 0.8726], ["O", "2i", 0.078, 0.9534, 0.2744], ["O", "2i", 0.2826, 0.3513, 0.6128], ["O", "2i", 0.3623, 0.8456, 0.6086], ["O", "2i", 0.3942, 0.2387, 0.05], ["H", "2i", 0.0729, 0.1558, 0.6911], ["H", "2i", 0.1632, 0.118, 0.4014]], "relaxed_in": "r²SCAN", "starting_structure": "a calculated one from the Open Quantum Materials Database"}, "ground_state": {"method": "r²SCAN", "program": "dft", "energy_above_hull_meV_per_atom": 0, "magnetic_order": "none"}, "notes_on_the_results": {"notes": ["Every transition is moved up by 1.26 eV, which makes the least direct gap 5.51 eV, as in HSE06. The band gap in HSE06 is 5.35 eV, and without phonons nothing is absorbed between the two.", "The transition across r²SCAN's least direct gap, at Γ, is forbidden or nearly so: its Kane energy 2|p|²/m is under 0.01 eV. The first transition at that point whose mean Kane energy is 1 eV or more lies 0.49 eV higher. But absorption is strong just above that gap, so the transition across the least direct gap doesn't describe the edge.", "The polarisations' onsets lie close together: their spread, from where one reaches 1 per μm to where all do, is 0.03 eV.", "Up to 13 eV, the mean ε₂, smoothed by 0.1 eV, has peaks of 5.3 at 6.0 eV and 5.2 at 8.7 eV."]}, "run_times": {"this_property": ["HSE06 single point with band energies (19 atoms, 36 k-points, bands at 8 k-points): 10 s on 16 vCPUs (AMD EPYC).", "r²SCAN single point with independent-particle optics (19 atoms, 100 k-points, 128 bands, k·p interpolation between the k-points): 17 s on 16 vCPUs (AMD EPYC).", "r²SCAN single point with independent-particle optics (19 atoms, 100 k-points, 1 k-point for the optics, 50 empty bands): 8 s on 16 vCPUs (AMD EPYC).", "Together these used 9.3 vCPU-minutes."]}}